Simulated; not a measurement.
{"formula": "TiW5", "space_group": "Cmmm", "property": "relaxed structure and formation energy", "method": {"name": "r²SCAN", "program": "dft", "known_error": "On alloys and other crystals with few anions or none in our tests, it missed measured formation enthalpies by 0.05 eV per atom and volumes by 1.5% on average. Its competing phases and elements may have used any of our builds. Put on one zero, their energies agreed within 0.13 meV per atom in nine of ten, but about one magnetic run in fifty ended in another state."}, "notes": ["A learned potential took the relaxation's first steps, and DFT finished it. No distortion of lower symmetry was looked for, except any that an order of spins or orbitals brings, so the crystal may be unstable against one.", "The values with spin–orbit coupling rest on a further run, with no atom moved. All the others leave it out.", "The hull is built from a list of measured and predicted phases of these elements, in the same method. Most of those were relaxed by a learned potential and then loosely by DFT, which in a few left the potential's cell as it was.", "In our tests the cohesive energies of 22 transition metals missed by 0.4 eV per atom on average, and a compound carries its elements' errors in proportion.", "The states at the Fermi level are averaged over about 0.1 eV.", "A label such as W1 counts that element's sites, in the structure's order.", "The formation energy is relative to ω-Ti (lower in r²SCAN than its usual form) and bcc W."], "values": {"formation_energy_eV_per_atom": -0.044, "energy_above_hull_meV_per_atom": 34, "cohesive_energy_eV_per_atom": 7.46, "band_gap_eV": 0.0, "states_at_fermi_level_per_eV_per_atom": 0.5, "unenhanced_sommerfeld_coefficient_mJ_per_K2_per_mol_of_atoms": 1.19, "density_g_per_cm3": 16.91, "volume_Å3_per_atom": 15.83, "magnetic_order": "none", "formation_energy_with_spin_orbit_eV_per_atom": -0.034, "band_gap_with_spin_orbit_eV": 0.0, "states_at_fermi_level_with_spin_orbit_per_eV_per_atom": 0.47, "dimensions_of_bonding": 3, "is_polar": false, "nearest_neighbours_Å": {"W–W": 2.73, "Ti–W": 2.74}, "neighbours": {"Ti": "12 W (4 at 2.74, 4 at 2.75 and 4 at 3.16 Å) and 2 Ti at 3.16 Å", "W1": "10 W (4 at 2.73, 2 at 3.16 and 4 at 3.18 Å) and 4 Ti at 2.74 Å", "W2": "12 W (8 at 2.73 to 2.74 and 4 at 3.16 to 3.18 Å) and 2 Ti at 3.16 Å", "W3": "12 W (6 at 2.73 to 2.74 and 6 at 3.14 to 3.18 Å) and 2 Ti at 2.75 Å"}, "lowest_mixture_of_other_formulas": [{"formula": "TiW4", "space_group": "R-3m", "share_of_atoms": 0.556, "formation_energy_eV_per_atom": -0.085, "structure_is_from": "our own calculations"}, {"formula": "TiW7", "space_group": "P4/mmm", "share_of_atoms": 0.444, "formation_energy_eV_per_atom": -0.065, "structure_is_from": "OQMD"}], "energy_above_that_mixture_meV_per_atom": 32}, "structure": {"cell": {"a": 4.488, "b": 13.413, "c": 3.155}, "sites": [["Ti", "2a", 0, 0, 0], ["W", "2c", 0.5, 0, 0.5], ["W", "4i", 0, 0.3342, 0], ["W", "4j", 0, 0.1683, 0.5]], "relaxed_in": "r²SCAN", "before_relaxation": {"source": "a calculated one from the Alexandria database", "space_group": "Cmmm", "cell": {"a": 4.509, "b": 13.462, "c": 3.174}, "sites": [["Ti", "2a", 0, 0, 0], ["W", "2c", 0.5, 0, 0.5], ["W", "4i", 0, 0.3341, 0], ["W", "4j", 0, 0.1678, 0.5]]}}, "notes_on_the_results": {"notes": ["The crystal lies 34 meV per atom above another structure of this formula, one built by analogy with a form of TiTaW₄, in space group Cmmm too but with its atoms arranged differently. That structure has a formation energy of −0.078 eV per atom and 15.8 Å³ per atom, and is listed with 6 atoms in its primitive cell. On its own mesh of k-points, that structure's gap is zero in r²SCAN.", "The relaxed crystal is itself among the listed phases, one from Alexandria.", "No lower state came from starting with parallel or opposed spins."]}, "run_times": {"relaxation_and_ground_state": ["The learned potential PET-MAD, first guess at the structure, which DFT may not use (6 atoms): 15 s on 4 vCPUs (Intel Xeon).", "r²SCAN single point, 10 runs: from 7 s (6 atoms, 105 k-points, spin-polarised) to 29 s (12 atoms, 168 k-points, spin-polarised, light settings) on 4 vCPUs, summing to 2.0 min.", "r²SCAN single point, 2 runs (12 atoms, spin-polarised, light settings): 8 s (168 k-points) and 9 s (192 k-points) on 16 vCPUs (AMD EPYC).", "r²SCAN relaxation (6 atoms, 384 k-points, 6 steps): 21 s on 4 vCPUs (AMD EPYC).", "r²SCAN relaxation (6 atoms, 936 k-points, 6 steps): 13 s on 16 vCPUs (Intel Xeon).", "r²SCAN single point with band energies (6 atoms, 432 k-points, bands at 367 k-points): 16 s on 4 vCPUs (Intel Xeon 6975P-C).", "r²SCAN single point with density of states (6 atoms, 243 k-points, 1,944-point k-mesh for the density of states): 13 s on 4 vCPUs (Intel Xeon).", "r²SCAN+SOC single point with density of states (6 atoms, 243 k-points, 1,944-point k-mesh for the density of states): 39 s on 4 vCPUs (Intel Xeon 6975P-C).", "Together these used 23 vCPU-minutes."]}}